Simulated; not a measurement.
{"series": "Loss of Et from SiEtₙH₄₋ₙ as a radical, in the gas", "what_changes": "the number of Et ligands, n", "about": "These values are gathered from the members' own records, and the series may have further members that aren't given here. A pair of members is compared in the methods that have both. The methods disagree on it if two put it in opposite orders, each by more than any stated margin, and it's otherwise too close to tell if one is within that margin. Signs are counted likewise. A percentage is null where the mean size is within the margin. Agreement between methods doesn't show that they're right.", "quantities": [{"quantity": "the reaction's enthalpy at 298 K, in kJ/mol", "methods_and_checks": ["Single points, in Gaussian bases, on PBE0-D3(BJ) structures, with shared vibrational and spin–orbit terms. CCSD(T) is in a triple-zeta basis, with MP2's correction to quadruple zeta. A member may never have been made. The check that follows covers only the members that are marked as within it. On 36 measured main-group bond enthalpies (nearly all to H, halogens or alkyls, and none of them to Ga or In), ωB97M-V is off by a mean of 10 kJ/mol (3.1%), and passes the marks that were set beforehand."], "members": [{"member": "SiH3Et", "note": "It's within the check.", "ωB97M-V": 357.7, "PBE0-D3(BJ)": 338.1, "r²SCAN-D4": 320.1, "ωB97M(2)": 359.1, "CCSD(T)": 350.8}, {"member": "SiH2Et2", "note": "It's within the check.", "ωB97M-V": 364.5, "PBE0-D3(BJ)": 342.3, "r²SCAN-D4": 325.0, "ωB97M(2)": 365.0, "CCSD(T)": 357.5}, {"member": "SiHEt3", "note": "It's within the check.", "ωB97M-V": 370.5, "PBE0-D3(BJ)": 346.4, "r²SCAN-D4": 329.4, "ωB97M(2)": 370.0, "CCSD(T)": 362.8}, {"member": "SiEt4", "note": "It's within the check.", "ωB97M-V": 376.9, "PBE0-D3(BJ)": 350.9, "r²SCAN-D4": 333.7, "ωB97M(2)": 374.9, "CCSD(T)": 368.1}], "agreement": {"margin": 4.0, "all methods": {"on_each_member's_sign": {"agree": 4, "disagree": 0}, "on_each_pair's_order": {"agree": 6, "disagree": 0}}, "PBE0-D3(BJ) against ωB97M-V": {"on_each_member's_sign": {"agree": 4, "disagree": 0}, "on_each_pair's_order": {"agree": 6, "disagree": 0}, "mean_difference": -23.0, "mean_absolute_difference_as_percent_of_the_mean_size": 6.3, "mean_absolute_difference_in_changes_between_members_as_percent_of_their_mean_size": 33.2}, "r²SCAN-D4 against ωB97M-V": {"on_each_member's_sign": {"agree": 4, "disagree": 0}, "on_each_pair's_order": {"agree": 6, "disagree": 0}, "mean_difference": -40.3, "mean_absolute_difference_as_percent_of_the_mean_size": 11.0, "mean_absolute_difference_in_changes_between_members_as_percent_of_their_mean_size": 28.9}, "ωB97M(2) against ωB97M-V": {"on_each_member's_sign": {"agree": 4, "disagree": 0}, "on_each_pair's_order": {"agree": 6, "disagree": 0}, "mean_difference": -0.15, "mean_absolute_difference_as_percent_of_the_mean_size": 0.3, "mean_absolute_difference_in_changes_between_members_as_percent_of_their_mean_size": 17.6}, "CCSD(T) against ωB97M-V": {"on_each_member's_sign": {"agree": 4, "disagree": 0}, "on_each_pair's_order": {"agree": 6, "disagree": 0}, "mean_difference": -7.6, "mean_absolute_difference_as_percent_of_the_mean_size": 2.1, "mean_absolute_difference_in_changes_between_members_as_percent_of_their_mean_size": 10.1}}}, {"quantity": "the length of the bond that breaks, in Å", "methods_and_checks": ["Relaxed in PBE0-D3(BJ), in the DFT code. On 33 measured gas-phase bond lengths, PBE0-D3(BJ) is off by a mean of 0.009 Å (0.5%), and passes the marks that were set beforehand."], "members": [{"member": "SiH3Et", "PBE0-D3(BJ)": 1.876}, {"member": "SiH2Et2", "PBE0-D3(BJ)": 1.879}, {"member": "SiHEt3", "PBE0-D3(BJ)": 1.882}, {"member": "SiEt4", "PBE0-D3(BJ)": 1.884}]}]}